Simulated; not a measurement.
{"property": "adsorption energy", "adsorbate": "Zr(MeCp)2Me(OMe)", "adsorbate_name": "methoxo(methyl)bis(methylcyclopentadienyl)zirconium", "adsorbate_formula": "C14H20OZr", "surface": "α-cristobalite SiO₂(101) with 4.9 single silanols per nm²", "series": ["Adsorption of compounds of Zr on α-cristobalite SiO₂(101) with 4.9 single silanols per nm², changing the ligands", "Adsorption of Zr(MeCp)2Me(OMe) on the metals, nitrides and oxides that meet in selective deposition, changing the surface"], "definition": "The energy of the slab with one adsorbate, less those of the relaxed clean slab and the free adsorbate, so that a negative one means binding. It has no zero-point, thermal or spin–orbit term.", "method": "Plane-wave PAW DFT, with a dipole correction and Gaussian smearing of 0.01 eV, extrapolated to none. r²SCAN+rVV10 relaxed the slabs at a cutoff of 570 eV with the Γ point. rev-vdW-DF2, RPBE-D3, HSE06-D3 and ωB97M-V are self-consistent single points on those structures, at 510 eV (570 for ωB97M-V). D3 is the dftd3 library's, with zero damping for RPBE and Becke–Johnson damping for HSE06. The free adsorbate is in a box, at Γ, relaxed from a conformer that the learned potential OrbMol chose. The DFT code's cutoffs are the middle of a smooth edge, and its single points have its search for lower electronic states. The slab's runs have no spin, and that with the adsorbate was tested for a magnetic state.", "slab": "The slab was cut from the bulk crystal, with two sheets of tetrahedra. Its lowest layers are held at the bulk's places, and their cut bonds are capped with H. Its top was annealed with the learned potential PET-MAD-S 1.6, and r²SCAN+rVV10 then chose among several forms. Its cell has 64 O, 32 Si and 16 H, and one adsorbate on one side, which is 0.61 per nm².", "search": "The learned potential PET-MAD with D3 and another learned potential proposed poses from 240 starts and 48 further moves. DFT took a few steps in 14 trials, and went on to relax 5. The search was for the whole molecule, and didn't look for its reactions, whose products may lie much lower. A further search with PET-MAD, from 80 more starts, let the molecule's ligands slip on its metal, and DFT's trials include its best whole poses. Starts were put in contact, so a barrier may lie between the gas and a structure here.", "known_errors": "Against 14 measured energies of small molecules on hydroxylated silica, r²SCAN+rVV10 failed our check. It missed them by 0.51 eV on average (95% of their mean), mostly binding too strongly, and changes between like cases by 0.30 eV (326%). The other methods' errors in the energies were 83% in rev-vdW-DF2, 78% in RPBE-D3, 101% in HSE06-D3 and 93% in ωB97M-V. All but one of those cases set a powder against the best site of a small patch of glass, which has deep hollows and strained Si. They leave out additions across a Si–O bond, by a rule made after the first results. On quartz, the one crystal, r²SCAN+rVV10's error was 5%. None of those adsorbates had Zr. In 76 adsorptions of molecules on silicon and, less often, its oxide and nitride, mostly weak ones, the mean differences from our values corrected to CCSD(T) were 8% (0.05 eV) for r²SCAN+rVV10, 10% for rev-vdW-DF2, 12% for ωB97M-V, 15% for RPBE-D3 and 17% for HSE06-D3. In 70 random cases, two searches that were at least as thorough as this one differed by over 0.05 eV in five (by up to 1.2 eV, or about 50%), and in a sixth only one of them found a minimum with the molecule whole. So a lower structure is missed in a few per cent or more. In 25 cases, 1.3 to 2 times the area moved the energy by 0.02 eV on average (1%), and 0.19 at most. In 27 cases on nine crystalline faces, a slab half as thick again moved it by 0.01 eV on average (1%) and 0.08 at most, but on rutile TiO₂(110) the thickness moved it by up to 0.3 eV (12%).", "adsorption_energy_eV": {"r²SCAN+rVV10": -1.14, "rev-vdW-DF2": -1.0, "RPBE-D3": -1.04, "HSE06-D3": -1.22, "ωB97M-V": -1.18}, "agreement": "The 5 functionals agree on the sign. They span 0.22 eV, or 19% of r²SCAN+rVV10's value.", "log10_of_the_desorption_rate_per_s": {"about": "Only an estimate, which takes the binding energy for the barrier. Its prefactor of 1e16 per second is assumed, and could be off by two or three powers of ten. Each 0.1 eV of error in the energy is about another, and r²SCAN+rVV10 mostly binds too strongly, so the true rate is probably higher, and may lie outside the range. A reaction may come first.", "150 °C": {"r²SCAN+rVV10": 2, "range_over_the_functionals": [1, 4]}, "300 °C": {"r²SCAN+rVV10": 6, "range_over_the_functionals": [5, 7]}}, "in_r²SCAN+rVV10": {"geometry": {"about": "A bond here is a distance within 0.4 Å of the sum of two covalent radii, or 0.3 Å with H.", "binding": "No atom of it is within bonding distance of the surface. It accepts 1 hydrogen bond.", "hydrogen_bonds_ang": [{"surface O–H···O": 1.56}], "height_of_its_lowest_C_over_the_outermost_O_ang": 1.33, "its_most_changed_bonds_free_and_adsorbed_ang": {"Zr–O": [[1.947, 2.027]], "Zr–C": [[2.519, 2.474], [2.569, 2.608], [2.563, 2.527], [2.551, 2.519]], "C–O": [[1.389, 1.416]]}, "largest_move_in_the_slab_but_for_H_ang": {"O": 0.31}, "shortest_distance_to_its_periodic_images_ang": 4.92}, "parts_of_the_energy_eV": {"straining_the_slab": 0.22, "straining_the_adsorbate": 0.12, "between_its_periodic_images_without_the_slab": -0.01, "joining_the_two_in_those_shapes": -1.47}, "rVV10's_term_within_the_whole_eV": -0.56, "bader_charges_e": {"net_on_the_adsorbate's_atoms": 0.08, "at_its_closest_bonds_before_and_after": {"surface H (which had bonds to 1 O)": [0.62, 0.66], "adsorbate O (which had bonds to 1 C and 1 Zr)": [-1.23, -1.22]}}, "dipole_of_the_free_adsorbate_debye": 1.72, "shift_of_the_vacuum_level_on_adsorption_eV": -0.5, "other_relaxed_structures": [{"binding": "No atom of it is within bonding distance of the surface, and it has no ordinary hydrogen bond.", "energy_from_the_same_zero_eV": -0.86}], "structure": {"about": "In Å, from the slab's nearest atom, with z along the outward normal.", "cell_ang": [[12.857, 0.0, 0.0], [-2.052, 12.692, 0.0], [0.0, 0.0, 32.0]], "adsorbate": ["Zr -1.82 -0.97 2.31", "C -2.38 1.18 1.07", "C -1.87 1.60 2.33", "C -0.61 2.36 2.58", "C -2.80 1.16 3.31", "C -3.86 0.48 2.67", "C -3.60 0.49 1.28", "H -1.88 1.32 0.12", "H -0.38 2.41 3.64", "H -0.68 3.37 2.19", "H 0.24 1.88 2.08", "H -2.69 1.32 4.38", "H -4.71 0.04 3.16", "H -4.21 0.05 0.51", "C -1.50 -3.33 1.44", "C -1.71 -3.52 2.82", "C -0.78 -4.19 3.77", "C -3.03 -3.08 3.11", "C -3.64 -2.66 1.91", "C -2.68 -2.79 0.87", "H -0.60 -3.57 0.89", "H -0.94 -5.27 3.75", "H -0.94 -3.85 4.79", "H 0.26 -4.02 3.51", "H -3.49 -3.09 4.08", "H -4.64 -2.27 1.79", "H -2.82 -2.52 -0.17", "C -0.96 -0.95 4.40", "H -0.16 -1.70 4.45", "H -0.51 0.03 4.61", "H -1.66 -1.17 5.21", "C 1.17 -1.44 1.43", "O -0.03 -0.69 1.40", "H 2.01 -0.76 1.62", "H 1.34 -1.95 0.48", "H 1.16 -2.19 2.23"], "nearest_atoms_of_the_slab": ["H 0.00 0.00 0.00", "H -3.52 2.92 -0.05", "O 0.06 0.44 -0.90", "H 0.08 2.64 -0.45", "H 3.36 -0.46 -0.41", "O -4.16 -1.03 -1.81", "O -5.79 -2.72 -0.49", "H -5.44 -3.61 -0.34", "O -3.03 1.34 -2.30", "O -0.15 3.58 -0.45", "O -0.44 -4.15 -1.79", "O -3.01 -4.32 -2.25", "O 0.69 -1.78 -2.29", "O 3.62 0.47 -0.42", "O 3.81 -2.88 -0.81", "O -3.73 3.46 -0.82", "O -2.02 -5.94 -0.49", "O -1.66 -0.83 -2.58", "Si -5.44 -2.01 -1.92", "Si -1.69 -5.18 -1.89", "Si -3.86 2.73 -2.26", "Si -0.12 -0.38 -2.28", "Si -3.13 -0.21 -2.76", "Si 0.60 -3.33 -2.73", "H 4.71 -2.83 -0.48", "O 2.07 -3.95 -2.51", "H -1.69 -6.84 -0.40", "O -5.20 -3.14 -3.05"]}}, "orbital_levels_from_the_vacuum_eV": {"about": "A thin slab's edges differ from a thick crystal's, and may be those of either face. An empty level within 1.2 eV of the vacuum is left out.", "r²SCAN+rVV10": {"clean_slab_over_the_whole_zone": {"highest_filled": -8.31, "lowest_empty": -1.59}, "free_adsorbate": {"highest_filled": -5.35}, "with_the_adsorbate_on_the_mesh": {"highest_filled": -5.79, "lowest_empty": -1.9, "shares_of_those_on_the_adsorbate": [0.99, 0.97]}}, "HSE06": {"clean_slab_over_the_whole_zone": {"highest_filled": -9.17, "lowest_empty": -1.4}, "free_adsorbate": {"highest_filled": -5.83}, "with_the_adsorbate_on_the_mesh": {"highest_filled": -6.23, "lowest_empty": -1.52, "shares_of_those_on_the_adsorbate": [0.99, 0.97]}}}, "runs_below": "They are those on the slab with its adsorbate, and any that ran out of memory. The references' had like inputs, and are left out with their warnings. The first steps were stopped after six on purpose, which the DFT code can call a failure.", "run_times": ["relaxations with a learned potential, and not DFT (148 atoms): 68 s on one shared H100.", "search for poses with the learned potential PET-MAD-S 1.6.0 and D3, 2 runs (148 atoms): 2,212 to 2,330 s each on 16 vCPUs (AMD EPYC).", "r²SCAN+rVV10 first steps from several poses in the DFT code, 4 runs (148 atoms): 354 to 609 s each on 8 vCPUs (AMD EPYC).", "r²SCAN+rVV10 relaxation, 7 runs (148 atoms): 187 to 694 s each on 8 vCPUs (AMD EPYC, Intel Xeon).", "run in the DFT code that needed more memory, 3 runs: 197 to 241 s each on 8 vCPUs (AMD EPYC).", "r²SCAN+rVV10 single point, 3 runs (148 atoms): 132 to 227 s each on 16 vCPUs (AMD EPYC, Intel Xeon).", "rev-vdW-DF2 and RPBE single points (148 atoms): 77 s on 8 vCPUs (Intel Xeon).", "HSE06 single point (148 atoms): 23 s on one H200.", "ωB97M-V single point (148 atoms): 33 s on one H200."]}